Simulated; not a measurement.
{"formula": "Cs3AuO2", "space_group": "P2_1/c", "property": "Bader charges", "method": {"name": "r²SCAN+rVV10, with Bader's analysis of the density", "program": "our DFT code", "known_error": "In our tests on over 100 crystals, our DFT code's and VASP's mean charges of an element differed by 0.01 e in the median, and by about 0.3 e at most, in perchlorates, where our DFT code's match a calculation with all the electrons."}, "notes": ["A Bader charge is not an oxidation state: in a salt it's usually smaller, and in an alloy it also counts how the atoms share the space.", "Our own script averages the atoms' charges, and gives any maximum of the density on a bond between two like atoms of a non-metal or metalloid to those atoms.", "The values leave out spin–orbit coupling.", "The remaining notes are on the crystal's structure and ground state.", "In our tests on compounds of Rh, Ir, Pd, Pt or Au with oxygen or a halogen, the gap in r²SCAN+rVV10 was typically 30 to 50% narrower than HSE06's, which may itself be too wide.", "With spin–orbit coupling a gap in r²SCAN+rVV10 is usually too narrow, so it needn't be nearer the real one than the gap without."], "caution": "The crystal's structure or ground state is in some doubt; see the notes after the results.", "values": {"mean_charges_e": {"Cs": 0.78, "Au": 0.1, "O": -1.22}, "mean_basin_volumes_Å3": {"Cs": 34.8, "Au": 30.8, "O": 16.6}}, "structure": {"cell": {"a": 10.098, "b": 19.676, "c": 13.823, "beta": 132.58}, "sites": [["Cs", "4e", 0.0472, 0.0898, 0.078], ["Cs", "4e", 0.0799, 0.0894, 0.5733], ["Cs", "4e", 0.1534, 0.2489, 0.7765], ["Cs", "4e", 0.2353, 0.0706, 0.9138], ["Cs", "4e", 0.2404, 0.5961, 0.2982], ["Cs", "4e", 0.2618, 0.5862, 0.7944], ["Cs", "4e", 0.3399, 0.7441, -0.0017], ["Cs", "4e", 0.4047, 0.2333, 0.6387], ["Cs", "4e", 0.432, 0.5629, 0.1332], ["Au", "4e", 0.099, 0.7486, 0.1135], ["Au", "4e", 0.2407, 0.0786, 0.409], ["Au", "4e", 0.4425, 0.5795, 0.6391], ["O", "4e", 0.0645, 0.1803, 0.9137], ["O", "4e", 0.0672, 0.0055, 0.3645], ["O", "4e", 0.2625, 0.6765, 0.1406], ["O", "4e", 0.282, 0.508, 0.6165], ["O", "4e", 0.398, 0.1531, 0.8343], ["O", "4e", 0.4167, 0.1503, 0.4542]], "relaxed_in": "r²SCAN+rVV10", "starting_structure": "a measured one from the Crystallography Open Database"}, "ground_state": {"method": "r²SCAN+rVV10", "program": "our DFT code", "energy_above_hull_meV_per_atom": 0, "magnetic_order": "none"}, "notes_on_the_results": {"notes": ["The remaining notes are on the crystal's structure and ground state.", "An estimate puts this formula's other structure higher. It rests on a stored DFT result in our DFT code's r²SCAN, shifted by a fit to the scale of our DFT code's r²SCAN+rVV10. Only the shift depends on a structure that a learned potential relaxed.", "The ground state's band edges weren't searched for again with spin–orbit coupling, so its gap with that may be too wide."]}, "run_times": {"this_property": ["Our DFT code, r²SCAN+rVV10 single point with Bader charges (72 atoms, 18 k-points): 2.9 min on 16 vCPUs (Intel Xeon)."]}}